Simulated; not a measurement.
{"formula": "Ti2IBr3", "space_group": "Pmn2_1", "property": "magnetic ground state among collinear orders", "method": {"name": "r²SCAN+U+rVV10 (U = 1.4 eV on Ti)", "program": "dft", "known_error": "On oxides and halides with a U in our tests, it told rightly whether a magnet has a net moment or is an antiferromagnet in 158 of 184, missed measured ordered moments by 0.3 μB on average, and gave an order to 10 of 11 that really have none. Its competing phases and elements may have used any of our builds. Put on one zero, their energies agreed within 0.13 meV per atom in nine of ten, but about one magnetic run in fifty ended in another state."}, "notes": ["The moments are spins alone, and a site's is that within a sphere whose radius is about 0.4 of its atom's shortest bond.", "A label such as Ti1 counts that element's sites, in the structure's order.", "The values with spin–orbit coupling rest on a further run, with no atom moved and the spins started along c. All the others leave it out.", "In our tests on five chlorides and bromides, the gap in r²SCAN with a U was up to 1.5 eV too narrow."], "caution": "Some of these results are doubtful; see the notes after them.", "values": {"magnetic_order": "antiferromagnetic", "kind_of_order_is_decided_in_this_method": true, "net_moment_μB_per_formula_unit": 0.0, "site_moments_μB": {"Ti1": [1.61, -1.61], "Ti2": [1.62, -1.62]}, "with_spin_orbit": {"sizes_of_spin_moments_μB": {"Ti": 1.62}}, "without_it_on_the_same_k_points": {"sizes_of_spin_moments_μB": {"Ti": 1.62}}, "list_of_orders": [{"order": "the ground state's order (spins opposed in half of the Ti1–Ti2 pairs at 3.95 Å, none at 6.83 Å, 1/3 at 6.87 Å and half at 6.92 Å)", "energy_meV_per_magnetic_atom": -16.2}, {"order": "spins opposed in half of the Ti1–Ti2 pairs at 3.95 Å, none at 6.83 Å, 2/3 at 6.87 Å and half at 6.92 Å", "energy_meV_per_magnetic_atom": -15.8}, {"order": "spins opposed in half of the Ti1–Ti2 pairs at 3.95 Å, all at 6.83 Å, 1/3 at 6.87 Å and half at 6.92 Å", "energy_meV_per_magnetic_atom": -15.7}, {"order": "spins opposed in half of the Ti1–Ti2 pairs at 3.95 Å, all at 6.83 Å, 2/3 at 6.87 Å and half at 6.92 Å", "energy_meV_per_magnetic_atom": -15.7}, {"order": "spins opposed in all of the Ti1–Ti2 pairs at 3.95 Å, all at 6.83 Å, all at 6.87 Å and all at 6.92 Å", "energy_meV_per_magnetic_atom": -15.5}, {"order": "parallel spins", "energy_meV_per_magnetic_atom": 0}]}, "structure": {"cell": {"a": 3.977, "b": 6.868, "c": 12.925}, "sites": [["Ti", "2a", 0, -0.0864, -0.0022], ["Ti", "2a", 0, 0.5801, 0.5], ["I", "2a", 0, 0.9181, 0.6344], ["Br", "2a", 0, 0.2517, 0.3832], ["Br", "2a", 0, 0.251, 0.8857], ["Br", "2a", 0, 0.5849, 0.1149]], "relaxed_in": "r²SCAN+U+rVV10 (U = 1.4 eV on Ti)", "starting_structure": "a calculated one from the Open Quantum Materials Database"}, "ground_state": {"method": "r²SCAN+U+rVV10", "program": "dft", "energy_above_hull_meV_per_atom": 11}, "notes_on_the_results": {"notes": ["By their coarse meshes of k-points, the list's energies can be several meV off.", "The crystal's relaxation moved far from the starting structure.", "Spins are opposed in half of the Ti1–Ti2 pairs at 3.93 Å and in all of the Ti1–Ti1 pairs at 3.98 Å. The spins form (110) layers 1.1 to 2.3 Å apart, two up and two down.", "This is the lowest state found from 24 collinear starts. The list's distances and energies, per Ti, are from rougher runs with fewer k-points, on the structure relaxed from parallel spins. With the two compared states relaxed and with the full k-points, this state lies 15.4 meV per Ti below parallel spins. The list leaves out further states, from −15.5 up.", "The electrons with a U may settle in several states, and this is the lowest that a search found in this cell."]}}